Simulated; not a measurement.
{"formula": "PrTeCl", "space_group": "P4/nmm", "property": "dielectric response", "method": {"name": "r²SCAN perturbation theory for the field, and r²SCAN+rVV10 finite displacements for the vibrations, at 0 K", "program": "our DFT code", "known_error": "In our tests against measurements, in r²SCAN, electronic permittivities of main-group and closed-shell compounds were typically 4% too high (65 crystals), and static ones under 20 were 4% off (85, mostly measured at room temperature), but no tested crystal had 4f in the core without being an oxide."}, "notes": ["In our tests on crystals that have gaps under 1.5 eV and no Pb or Bi, the electronic permittivity was up to 40% off.", "The indices and the reflectance, at normal incidence, hold well below the gap and above the vibrations, and the polarisability is by Clausius and Mossotti's relation. A single permittivity is a mean over directions, and the single index and the reflectance follow from the mean electronic permittivity. The principal indices are listed lowest first, and the birefringence is their spread.", "Tensors have x along a and y in the plane of a and b, and a Born tensor is that of the atom at its site's listed position, with a row for each direction of the field.", "The listed frequencies are harmonic, at Γ and transverse, with each degenerate set given once. Stability away from Γ wasn't calculated.", "The values leave out spin–orbit coupling.", "The remaining notes are on the crystal's structure and ground state.", "Pr is calculated as trivalent, with its 4f electrons held in the core, so their moment and levels are left out. Its PAW file is pslibrary's, regenerated with an added f projector that was set by agreement with VASP.", "With spin–orbit coupling a gap in r²SCAN+rVV10 is usually too narrow, so it needn't be nearer the real one than the gap without.", "The ground state's values with spin–orbit coupling are our DFT code's without it, plus the changes that VASP finds in r²SCAN, since our DFT code can't add it with our PAW files that hold 4f electrons in the core."], "caution": "Some of these results are doubtful; see the notes after them.", "values": {"static_permittivity": 16.2, "electronic_permittivity": 8.1, "ionic_permittivity": 8.09, "refractive_index": 2.85, "principal_refractive_indices": [2.643, 2.942, 2.942], "birefringence": 0.299, "reflectance_below_the_gap": 0.23, "electronic_polarisability_Å3_per_formula_unit": 13.9, "static_permittivity_tensor": [[17.8, 0, 0], [0, 17.8, 0], [0, 0, 12.9]], "electronic_permittivity_tensor": [[8.65, 0, 0], [0, 8.65, 0], [0, 0, 6.98]], "born_charges_e": [{"site": "Pr", "mean": 4.09, "tensor": [[4.2, 0, 0], [0, 4.2, 0], [0, 0, 3.86]]}, {"site": "Te", "mean": -2.41, "tensor": [[-2.88, 0, 0], [0, -2.88, 0], [0, 0, -1.47]]}, {"site": "Cl", "mean": -1.68, "tensor": [[-1.32, 0, 0], [0, -1.32, 0], [0, 0, -2.39]]}], "infrared_active_frequencies_cm-1": [99, 134, 150, 208], "permittivity_that_each_adds": [3.34, 1.14, 2.78, 0.83], "other_optical_frequencies_cm-1": [67, 114, 118, 144, 160, 253], "highest_polar_longitudinal_frequency_cm-1": 249}, "structure": {"origin_choice": 2, "cell": {"a": 4.484, "c": 8.239}, "sites": [["Pr", "2c", 0.25, 0.25, 0.2397], ["Te", "2c", 0.25, 0.25, 0.6363], ["Cl", "2a", 0.75, 0.25, 0]], "relaxed_in": "r²SCAN+rVV10", "starting_structure": "a calculated one from the Materials Project"}, "ground_state": {"method": "r²SCAN+rVV10", "program": "our DFT code", "energy_above_hull_meV_per_atom": 0, "magnetic_order_without_4f_moments": "none"}, "notes_on_the_results": {"notes": ["The least direct gap is only 0.73 eV in r²SCAN+rVV10, whose gaps are usually too narrow, so the electronic permittivity and the figures that grow with it may be too large. In our tests r²SCAN's ε∞ was 7% above measurement in GaAs, but 29% in Cu₂O, whose band edge has d states.", "Of the 8.09 that the ions add to the mean permittivity, 3.34 comes from the vibration at 99 cm⁻¹ (kinetic energy 57% Te, 27% Pr and 16% Cl), 2.78 from that at 150 cm⁻¹ (72% Cl and 27% Pr) and 1.14 from that at 134 cm⁻¹ (52% Te and 48% Pr). The polar vibrations' mean frequency, weighted by what each adds and taken over inverse squares, is 121 cm⁻¹.", "The lowest optical vibration's kinetic energy is 66% Pr and 33% Te, and the highest one's 99% Cl.", "The structure's symmetry forbids piezoelectricity.", "The remaining notes are on the crystal's structure and ground state.", "The ground state's band edges weren't searched for again with spin–orbit coupling, so its gap with that may be too wide.", "At its size, the gap in r²SCAN+rVV10 is typically 20 to 40% too narrow, by our tests, and can be under half the real one."]}, "run_times": {"this_property": ["Our DFT code, r²SCAN+rVV10 finite-difference Γ-point phonons with their ground state (6 atoms, 216 k-points): 59 s on 16 vCPUs (AMD EPYC).", "Our DFT code, r²SCAN DFPT permittivity and Born charges with their ground state (6 atoms, 216 k-points, 288-point k-mesh for the field's response in a reduced basis, 1,440-point k-mesh for the sum of the electric susceptibility): 99 s on 16 vCPUs (AMD EPYC).", "Together these used 42 vCPU-minutes."]}}